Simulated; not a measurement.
{"formula": "BaLaAu3", "space_group": "Cmcm", "property": "Mössbauer parameters", "of": {"nucleus": "197Au"}, "method": {"name": "r²SCAN", "program": "dft", "known_error": "Those of linear gold(I) were 11 to 38% too small, and those of square-planar gold(III) up to 1.9 mm/s off, most of all where the measured one is near zero."}, "notes": ["Spin–orbit coupling is left out, which can move the gradients at and beside Au. In our tests it moved some heavy elements' by next to nothing, and Bi's in Bi₂Se₃ by over half.", "Where the asymmetry is near 1, the signs and Vzz's axis say little.", "The line was fitted to shifts from −1.47 to +2.45 mm/s, so one outside that range may be further off."], "values": {"sites": {"Au1": {"isomer_shift_mm_per_s": null, "quadrupole_splitting_mm_per_s": 3.19, "Vzz_1e21_V_per_m2": 29.7, "asymmetry": 0.28, "Vzz_axis": "along a"}, "Au2": {"isomer_shift_mm_per_s": null, "quadrupole_splitting_mm_per_s": 2.78, "Vzz_1e21_V_per_m2": 25.9, "asymmetry": 0.27, "Vzz_axis": "along a"}, "Au3": {"isomer_shift_mm_per_s": null, "quadrupole_splitting_mm_per_s": 2.45, "Vzz_1e21_V_per_m2": 20.8, "asymmetry": 0.84, "Vzz_axis": "along a"}}}, "structure": {"cell": {"a": 4.169, "b": 29.153, "c": 4.664}, "sites": [["Ba", "4c", 0, 0.0722, 0.25], ["La", "4c", 0, 0.7976, 0.25], ["Au", "4c", 0, 0.3765, 0.25], ["Au", "4c", 0, 0.4732, 0.25], ["Au", "4c", 0, 0.6882, 0.25]], "relaxed_in": "r²SCAN", "starting_structure": "a calculated one from the Alexandria database"}, "ground_state": {"method": "r²SCAN", "program": "dft", "energy_above_hull_meV_per_atom": 1, "magnetic_order": "none"}, "notes_on_the_results": {"notes": ["The parameters are for atoms at rest. Velocities are for the γ ray of 77.3 keV. The splitting has the sign of eQVzz, for the ground level's tabulated quadrupole moment Q of +547 mb (Stone, IAEA, INDC(NDS)-0833, 2021). A site's number counts its element's sites in the structure's order.", "At Au1 the isomer shift comes out as +6.52 mm/s.", "At Au2 the isomer shift comes out as +5.86 mm/s.", "At Au3 the isomer shift comes out as +6.95 mm/s.", "By Löwdin's projections in the DFT code, Au1's d orbitals hold 9.68 electrons, and dxy + dx²−y² − (dxz + dyz)/2 − dz² is +0.01, with z along the axis of Vzz; Au2's d orbitals hold 9.74 electrons, and dxy + dx²−y² − (dxz + dyz)/2 − dz² is −0.01, with z along the axis of Vzz; Au3's d orbitals hold 9.61 electrons, and dxy + dx²−y² − (dxz + dyz)/2 − dz² is −0.01, with z along the axis of Vzz. These counts move charge from anions to cations, so they compare only between sites with like neighbours, and to about 0.03 electron. A positive imbalance makes Vzz more positive, but uneven p orbitals, which aren't counted, often outweigh it.", "The isomer shift is against a source in Pt, from the density at the nucleus by a straight line that is fitted to the measured shifts of 12 sites. It misses those by nearly a fifth of their range, so the shift isn't given as a value."]}, "run_times": {"this_property": ["r²SCAN single point with electric field gradients (10 atoms, 1,440 k-points): 76 s on 16 vCPUs (Intel Xeon).", "r²SCAN single point with electric field gradients on a coarser k-mesh as a check (10 atoms, 630 k-points): 1.9 min on 4 vCPUs (Intel Xeon).", "r²SCAN single point (10 atoms, 432 k-points): 20 s on 16 vCPUs (AMD EPYC).", "Together these used 33 vCPU-minutes."]}}